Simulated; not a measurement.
{"title": "Co-reactant's ligand exchange, on hydroxylated monoclinic HfO₂(001), with 7.6 bridging OH per nm²: first AlMe₃ monomer binds at O–H and loses Me as CH₄; and in this step H₂O replaces the grafted group's Me with OH, releasing CH₄", "sort": "co-reactant's ligand exchange", "process": "Steps of this sort occur in a co-reactant's half-cycle of atomic layer deposition. These molecules and this surface are one of many combinations that were calculated for comparison, and need not be a working process.", "equation": "O–AlMe₂* + H₂O → O–AlMe(OH)* + CH₄", "notation": "A star marks what is bound to the surface. The atoms before a grafted atom count the surface's hydrogens that its ligands have taken, and it may be bonded to more. Me is methyl.", "surface": "hydroxylated monoclinic HfO₂(001), with 7.6 bridging OH per nm², carrying the product of O–H* + AlMe₃ → O–AlMe₂* + CH₄. Its Al atom is bonded to two O and one OH of the face's own", "molecules": ["AlMe₃, trimethylaluminium (TMA)", "H₂O, water", "CH₄, methane"], "series": [{"series": "on several surfaces: first AlMe₃ monomer binds at X–H and loses Me as CH₄; and in this step H₂O replaces the grafted group's Me with OH, releasing CH₄", "what_changes": "the surface", "here": "hydroxylated monoclinic HfO₂(001), with 7.6 bridging OH per nm²"}, {"series": "on hydroxylated monoclinic HfO₂(001), with 7.6 bridging OH per nm²: first AlL₃ binds at O–H and loses L as HL; and in this step H₂O replaces the grafted group's L with OH, releasing HL", "what_changes": "the ligand L", "here": "Me"}, {"series": "on hydroxylated monoclinic HfO₂(001), with 7.6 bridging OH per nm²: first a precursor of Al binds at O–H and loses Me as CH₄; and in this step H₂O replaces the grafted group's Me with OH, releasing CH₄", "what_changes": "the rest of the precursor", "here": "AlMe₃ monomer"}], "method": {"slab": "The slab was cut from the bulk crystal, with 4 trilayers, of which the lowest is held. Water was split on it, at places that were sought with the learned potential PET-MAD and ranked in r²SCAN+rVV10. Its back has the same ending, which is held too. The cell has r²SCAN+rVV10's own lattice constants. For this record DFT relaxed all but the 36 held atoms of the slab's 128 (AlHf₃₂C₂H₂₁O₇₂), in a periodic cell of 10.18 by 10.37 Å at 90° (1.06 nm²) that is 27.5 Å high. Any DFT that went into making the slab beforehand, as for its lattice constants, was done in our DFT code, another plane-wave PAW code.", "dft": "Plane-wave PAW DFT in VASP 6.6.1, with a cutoff of 500 eV, the Γ point alone, Gaussian smearing of 0.01 eV and a dipole correction. Each gas is one molecule in a box, at the same cutoff. The PAW datasets are VASP's Al, C_GW_new, H_GW, Hf_sv_GW and O_GW_new, whose projectors are applied in real space on slabs. Structures were converged on r²SCAN+rVV10's own forces, to 0.03 eV/Å unless a doubt says otherwise, by our optimiser, in which a learned potential only chooses the next point. Each energy is then a single point from a fresh start, with its total moment held at a whole number. Where a closed shell on a slab had orbitals that polarise easily, or a narrow gap, a start with opposed moments was tried too, and a triplet if that won, if the gap was narrow or, in r²SCAN+rVV10, if one atom had filled and empty levels close together. A molecule with a small gap was tried at other total moments. Other methods began from r²SCAN+rVV10's moments, and on a slab kept an open shell's total. The lowest state is given, and that search can miss a lower one. The values in HSE06-D3(BJ), rev-vdW-DF2 and RPBE are such single points on r²SCAN+rVV10's structures, and not those methods' own minima or saddles. RPBE has no dispersion term, so can put a state that dispersion binds, as it does a large adsorbed molecule, far too high. Short launches in RPBE start each run, seed its spins, and print the charges of r²SCAN+rVV10's orbitals, which they then hold still. Their energies and forces, of which VASP can warn, aren't used.", "search": "Paths were searched with the potential PET-MAD (PET-MAD-S 1.6, learned from r²SCAN without spin), with D3(BJ) added. From 6 choices of reacting atoms it relaxed 193 poses with the bonds half made, tried to climb from 32 of them to saddles, and drove the bonds from 20 other starts, and found 14 paths, repeats included. The choices were of these sorts: at the grafted Al, with the molecule's hydrogen going straight to the Me; at the grafted Al, with the molecule's proton passed on by an OH bonded to one Al and two Hf; at the grafted Al, with the molecule's proton passed on by an OH bonded to two Hf. A second learned potential made 159 further searches for saddles and relaxed 200 poses of the adsorbed gas. The path that is given began as the second potential's proposal. 6 of the lowest paths were then tried in DFT. The record gives one that runs downhill from the gas if there is one, and otherwise the lowest, preferring those without side reactions. Each saddle has a negative curvature in DFT, and was followed down on both sides. A lower path, or another reaction altogether, may exist. Any barrier between the gas and the path's start wasn't searched for in DFT.", "zero_point_terms": "They are harmonic, from the vibrations of 17 atoms at and around the reacting bonds, with all the others held. Each is for r²SCAN+rVV10's own states, and needn't suit a method whose value is between others. DFT's are from central differences of 0.03 Å, which soften the turning of an X–H, so that a free H₂'s or HF's reads up to about 200i cm⁻¹. "}, "known_errors": ["This sort of step missed our check against measurements. Against 4 measured apparent activation energies, of silanes with silica's OH and of water with Al–CH₃, with zero-point terms added, r²SCAN+rVV10 was off by 0.27 eV on average (31% of their mean size), and too low in 2. On the same structures the error was 0.26 eV (30%) in HSE06-D3(BJ), 0.28 eV (33%) in rev-vdW-DF2, 0.48 eV (56%) in RPBE. Of 5 differences over 0.3 eV between those cases, r²SCAN+rVV10 had the right sign in 3, and was off by 0.45 eV (55%) on average. One reference was measured in supercritical CO₂, and one is our slope through two measured rates. No barrier of a metal precursor, or on a nitride, was checked. As a rough test of energies, one molecule's ligand exchanges in r²SCAN+rVV10 released this share of a whole cycle's measured heat, which includes the film's condensation: 72% for Al₂O₃. These checks, and any counts of repeated searches, are from calculations in our DFT code, another code. On our DFT code's structures for 81 cases, VASP's barriers and energies differed from that code's by a mean 0.016 eV in r²SCAN+rVV10 (1.4% of their mean size), by 0.009 eV or less in HSE06-D3(BJ) and RPBE (under 1%), and by 0.031 eV in rev-vdW-DF2 (3%). In the 38 quickest of 64 cases that were repeated whole, r²SCAN+rVV10's values differed by a median 0.013 eV (1%). But three of those searches ended with another path or site, and had values up to fourfold, or 1.5 eV, apart.", "In 97 random steps of this kind, searched with one potential, a second search with twice the tries found a path more than 0.1 eV lower, or one with no barrier, in 16, where barriers averaged 0.9 eV. Three slower ones hadn't ended, and neither search can find a mechanism that wasn't among its routes.", "In our DFT code, a finer k-mesh moved barriers and reaction energies by under 0.01 eV on average (under 1%), and by 0.17 eV at most.", "Energies are electronic ones, extrapolated to no smearing, with no zero-point, thermal or entropy terms and no spin–orbit coupling. They hold for this slab and coverage, and the slab's size wasn't varied for this case."], "doubts": ["Some of these results are doubtful; see the notes after them."], "reacting_bonds": {"site_and_mechanism": "at the grafted Al, with the molecule's hydrogen going straight to the Me", "bonds_to_form": ["H130–C125", "Al120–O129"], "bonds_to_break": ["O129–H130", "Al120–C125"], "bonds_free_to_break_or_stay": ["Hf98–C125"]}, "outcome": "Three saddles were found on the path.", "values": [{"quantity": "barrier", "definition": "The energy of saddle 3 less that of the adsorbed complex. It's the path's largest rise from a minimum to a later saddle. The path itself starts 0.14 eV above the latter, and no barrier between those two was calculated. In RPBE, another of the path's saddles or minima gives a larger value, which is the one given.", "eV": {"r²SCAN+rVV10": 1.14, "HSE06-D3(BJ)": 1.17, "rev-vdW-DF2": 1.08, "RPBE": 1.11}, "agreement": "The slab's 3 methods with dispersion span 0.09 eV, or 8% of r²SCAN+rVV10's value.", "zero_point_term_to_add_eV": {"r²SCAN+rVV10": -0.14}}, {"quantity": "saddle's energy from the gas", "definition": "The energy of saddle 3 less that of the reactants apart. It's negative where the saddle lies below the gas's level. In RPBE, another of the path's saddles or minima gives a larger value, which is the one given.", "eV": {"r²SCAN+rVV10": -0.01, "HSE06-D3(BJ)": 0.17, "rev-vdW-DF2": 0.09, "RPBE": 0.74}, "agreement": "The slab's 3 methods with dispersion lie on both sides of zero, and span 0.18 eV.", "zero_point_term_to_add_eV": {"r²SCAN+rVV10": 0.0}}, {"quantity": "reverse barrier", "definition": "The energy of saddle 3 less that of the path's end. It's the largest such rise on the way back from the path's end. In RPBE, another of the path's saddles or minima gives a larger value, which is the one given.", "eV": {"r²SCAN+rVV10": 1.87, "HSE06-D3(BJ)": 1.9, "rev-vdW-DF2": 1.8, "RPBE": 2.07}, "agreement": "The slab's 3 methods with dispersion span 0.10 eV, or 5% of r²SCAN+rVV10's value.", "zero_point_term_to_add_eV": {"r²SCAN+rVV10": -0.09}}, {"quantity": "adsorption energy", "definition": "The energy of the adsorbed complex less that of the reactants apart. It's negative where the gas binds, before it reacts. Only places near the reacting sites were searched.", "eV": {"r²SCAN+rVV10": -1.14, "HSE06-D3(BJ)": -1.0, "rev-vdW-DF2": -0.98, "RPBE": -0.36}, "agreement": "The slab's 3 methods with dispersion agree on the sign, and span 0.16 eV, or 14% of r²SCAN+rVV10's value. RPBE, without dispersion, has the same sign as r²SCAN+rVV10.", "zero_point_term_to_add_eV": {"r²SCAN+rVV10": 0.14}}, {"quantity": "reaction energy", "definition": "The energy of the products apart less that of the reactants apart. It's negative where the step releases energy. The surface after was relaxed from this path's end, and may not be in its lowest form.", "eV": {"r²SCAN+rVV10": -1.61, "HSE06-D3(BJ)": -1.46, "rev-vdW-DF2": -1.5, "RPBE": -1.52}, "agreement": "The slab's 3 methods with dispersion agree on the sign, and span 0.15 eV, or 9% of r²SCAN+rVV10's value. RPBE, without dispersion, has the same sign as r²SCAN+rVV10.", "zero_point_term_to_add_eV": {"r²SCAN+rVV10": 0.05}}, {"quantity": "reaction energy to the lowest product found", "definition": "The same equation's energy, to the lowest product of a separate search over sites and conformers, which a learned potential proposed and DFT relaxed. No path to that product was calculated. This case's series take this value. Its route or site, before it relaxed: at the grafted Al, with the molecule's proton passed on by an OH bonded to two Hf. In it Hf98 is bonded to O107, O92, O113, O86, O103, O129 and O83; O114 is bonded to H130, Hf99 and Hf96; Al120 is bonded to O103, O108, O129, C121 and O112; O129 is bonded to H131, Al120 and Hf98; H130 is bonded to O114.", "eV": {"r²SCAN+rVV10": -2.58, "HSE06-D3(BJ)": -2.41, "rev-vdW-DF2": -2.47, "RPBE": -2.55}, "agreement": "The slab's 3 methods with dispersion agree on the sign, and span 0.17 eV, or 7% of r²SCAN+rVV10's value. RPBE, without dispersion, has the same sign as r²SCAN+rVV10."}, {"quantity": "reaction energy before anything leaves", "definition": "The energy of the path's end less that of the reactants apart.", "eV": {"r²SCAN+rVV10": -1.87, "HSE06-D3(BJ)": -1.73, "rev-vdW-DF2": -1.71, "RPBE": -1.32}, "agreement": "The slab's 3 methods with dispersion agree on the sign, and span 0.16 eV, or 9% of r²SCAN+rVV10's value. RPBE, without dispersion, has the same sign as r²SCAN+rVV10.", "zero_point_term_to_add_eV": {"r²SCAN+rVV10": 0.09}}, {"quantity": "desorption energy of what leaves", "definition": "The energy of the products apart less that of the path's end. It includes the surface's relaxation afterwards, and no barrier to it was searched for.", "eV": {"r²SCAN+rVV10": 0.27, "HSE06-D3(BJ)": 0.27, "rev-vdW-DF2": 0.21, "RPBE": -0.2}, "agreement": "The slab's 3 methods with dispersion agree on the sign, and span 0.06 eV, or 22% of r²SCAN+rVV10's value. RPBE, without dispersion, has the opposite sign to r²SCAN+rVV10.", "zero_point_term_to_add_eV": {"r²SCAN+rVV10": -0.03}}], "rate_constants": {"about": "log₁₀ of rates in s⁻¹ over one saddle at one site, by harmonic transition-state theory. Each takes its method's energies, and r²SCAN+rVV10's quantum vibrations of the atoms that the zero-point terms cover, with those under 50 cm⁻¹ raised to that. The spread is that of the methods with dispersion. It isn't the whole error, since tunnelling, other paths, anharmonic motion and the other atoms' entropy are left out. None is given where a barrier is too low for the theory, or from a molecule that the method binds by under 3kT. They haven't been checked against measurements, and aren't rates of growth or etching.", "tables": [{"of": "From the gas over saddle 3. It's for a free site and an ideal gas at 1 Torr, and holds while adsorbed molecules mostly desorb again. None is given where they would mostly fill the site. In RPBE another saddle or minimum gives a larger rise, so there the step is probably slower.", "rates": [{"celsius": 200, "log10_per_second": {"r²SCAN+rVV10": 1.8, "HSE06-D3(BJ)": 0.0, "rev-vdW-DF2": 0.8, "RPBE": -5.6}, "spread_in_decades": 1.8}, {"celsius": 300, "log10_per_second": {"r²SCAN+rVV10": 1.8, "HSE06-D3(BJ)": 0.3, "rev-vdW-DF2": 0.9, "RPBE": -4.4}, "spread_in_decades": 1.5}, {"celsius": 400, "log10_per_second": {"r²SCAN+rVV10": 1.8, "HSE06-D3(BJ)": 0.5, "rev-vdW-DF2": 1.0, "RPBE": -3.5}, "spread_in_decades": 1.3}]}, {"of": "From the adsorbed complex over saddle 3. The molecule can desorb instead, so this doesn't rank gases by how readily they react. In RPBE another saddle or minimum gives a larger rise, so there the step is probably slower.", "rates": [{"celsius": 100, "log10_per_second": {"r²SCAN+rVV10": -0.8, "HSE06-D3(BJ)": -1.2, "rev-vdW-DF2": 0.1, "RPBE": 0.3}, "spread_in_decades": 1.3}, {"celsius": 200, "log10_per_second": {"r²SCAN+rVV10": 2.1, "HSE06-D3(BJ)": 1.8, "rev-vdW-DF2": 2.8, "RPBE": 3.0}, "spread_in_decades": 1.0}, {"celsius": 300, "log10_per_second": {"r²SCAN+rVV10": 4.0, "HSE06-D3(BJ)": 3.7, "rev-vdW-DF2": 4.6, "RPBE": 4.7}, "spread_in_decades": 0.9}, {"celsius": 400, "log10_per_second": {"r²SCAN+rVV10": 5.3, "HSE06-D3(BJ)": 5.1, "rev-vdW-DF2": 5.8, "RPBE": 6.0}, "spread_in_decades": 0.7}]}, {"of": "Backwards from the path's end over saddle 3. The molecule can desorb instead, so this doesn't rank gases by how readily they react. In RPBE another saddle or minimum gives a larger rise, so there the step is probably slower.", "rates": [{"celsius": 100, "log10_per_second": {"r²SCAN+rVV10": -13.3, "HSE06-D3(BJ)": -13.7, "rev-vdW-DF2": -12.4, "RPBE": null}, "spread_in_decades": 1.3}, {"celsius": 200, "log10_per_second": {"r²SCAN+rVV10": -8.3, "HSE06-D3(BJ)": -8.6, "rev-vdW-DF2": -7.6, "RPBE": null}, "spread_in_decades": 1.0}, {"celsius": 300, "log10_per_second": {"r²SCAN+rVV10": -5.1, "HSE06-D3(BJ)": -5.3, "rev-vdW-DF2": -4.5, "RPBE": null}, "spread_in_decades": 0.8}, {"celsius": 400, "log10_per_second": {"r²SCAN+rVV10": -2.8, "HSE06-D3(BJ)": -3.0, "rev-vdW-DF2": null, "RPBE": null}}]}]}, "notes": ["Where two minima follow each other on the path, the saddle between them wasn't located. They can differ in conformation or in bonding.", "HSE06-D3(BJ)'s exact exchange is on VASP's coarser grid (PRECFOCK = Fast). "], "states": {"about": "All of these are r²SCAN+rVV10's, unless a key names another method. An atom's number is its place in the cell, and a bonded neighbour is any atom within about 1.3 times the sum of the covalent radii, which at a saddle can be a mere contact. Energies count from the surface before the step, with any arriving gas far away. An imaginary wavenumber is from DFT's curvature along a direction that the optimiser's model gave, so its size is roughly a lower limit. Stiff vibrations are the harmonic ones above 1300 cm⁻¹, of the atoms around the reacting bonds alone. A slab's gap and edges are those of the whole thin slab at its k-points, surface states and underside included, so they aren't the material's own. Where a molecule has no bound empty level, its LUMO is a state of its box. The dipole is the whole cell's, and is positive where its positive end is on top. Bader's charges are from VASP's smooth valence density, in basins that critic2 found, and in tests lay up to 0.23 e from those of our DFT code (about 6% of Si's, and 10% of H's). ", "in_order": [{"state": "the surface before the step", "is": "a minimum", "lengths_Å": {"Al120–C125": 2.09, "Hf98–C125": 2.55}, "bonded_neighbours_Å": {"Hf98": "O107 2.01, O92 2.07, O103 2.15, O113 2.15, O86 2.15, O83 2.34, C125 2.55", "Al120": "O103 1.82, O108 1.85, O112 2.15, C121 1.97, C125 2.09", "C125": "H128 1.09, H126 1.10, H127 1.10, Al120 2.09, Hf98 2.55"}, "bader_charges_e": {"Hf98": 2.63, "Al120": 2.41, "C125": -0.64}, "gap_eV": {"r²SCAN+rVV10": 3.8, "HSE06-D3(BJ)": 4.78}, "band_edges_from_the_vacuum_eV": {"r²SCAN+rVV10": {"highest_filled": -6.19, "lowest_empty": -2.39}, "HSE06-D3(BJ)": {"highest_filled": -6.77, "lowest_empty": -1.99}}, "dipole_e_Å": -0.05}, {"state": "the arriving gas", "is": "a molecule of H₂O", "lengths_Å": {"O129–H130": 0.96}, "stiff_vibrations_per_cm": [1629, 3778, 3882], "bonded_neighbours_Å": {"O129": "H130 0.96, H131 0.96", "H130": "O129 0.96"}, "bader_charges_e": {"O129": -1.25, "H130": 0.62}, "homo_lumo_gap_eV": {"r²SCAN+rVV10": 7.19, "HSE06-D3(BJ)": 7.95}}, {"state": "the adsorbed complex", "is": "a minimum off the path, the lowest that was found with the gas whole, which may lie at another site", "energy_eV": -1.14, "lengths_Å": {"O129–H130": 0.98, "O129–Hf99": 2.33, "H130–Hf99": 2.69}, "bonded_neighbours_Å": {"Hf99": "O106 1.99, O90 2.05, O88 2.10, O114 2.15, O101 2.18, O81 2.23, O129 2.33", "O129": "H131 0.97, H130 0.98, Hf99 2.33", "H130": "O129 0.98"}, "bader_charges_e": {"Hf99": 2.65, "O129": -1.33, "H130": 0.69, "sum over the atoms from the gas": 0.03}, "gap_eV": {"r²SCAN+rVV10": 3.94, "HSE06-D3(BJ)": 4.91}, "dipole_e_Å": 0.1, "other_bonds_since_the_reactants": "Hf99–O129 formed"}, {"state": "the path's start", "is": "a minimum", "energy_eV": -1.01, "lengths_Å": {"H130–C125": 5.2, "Al120–O129": 4.3, "O129–H130": 1.0, "Al120–C125": 2.07, "Hf98–C125": 2.74}, "other_bonds_since_the_reactants": "Hf99–O129 formed"}, {"state": "saddle 1", "is": "a saddle", "energy_eV": -0.07, "lengths_Å": {"H130–C125": 3.81, "Al120–O129": 4.45, "O129–H130": 0.98, "Al120–C125": 2.83, "Hf98–C125": 3.62}, "angles_deg": {"O129–H130–C125": 87, "Al120–C125–H130": 156, "Hf98–C125–H130": 131, "H130–O129–Al120": 62, "C125–Al120–O129": 131}, "bonded_neighbours_Å": {"Hf98": "O107 1.97, O92 2.04, O86 2.06, O113 2.14, O103 2.16, O83 2.24", "Al120": "O108 1.78, O103 1.78, O112 1.86, C121 1.94", "C125": "H128 1.10, H127 1.10, H126 1.11, Hf95 2.40", "O129": "H131 0.96, H130 0.98, Hf99 2.39", "H130": "O129 0.98"}, "bader_charges_e": {"Hf98": 2.62, "Al120": 2.41, "C125": -0.33, "O129": -1.32, "H130": 0.68}, "gap_eV": {"r²SCAN+rVV10": 3.62, "HSE06-D3(BJ)": 4.56}, "dipole_e_Å": 0.3, "other_bonds_since_the_reactants": "Hf95–C125 and Hf99–O129 formed"}, {"state": "intermediate 1", "is": "a minimum", "energy_eV": -0.08, "lengths_Å": {"H130–C125": 3.74, "Al120–O129": 4.42, "O129–H130": 0.98, "Al120–C125": 2.91, "Hf98–C125": 3.68}, "other_bonds_since_the_reactants": "Hf95–C125 and Hf99–O129 formed"}, {"state": "intermediate 2", "is": "a minimum", "energy_eV": -0.36, "lengths_Å": {"H130–C125": 3.49, "Al120–O129": 3.76, "O129–H130": 0.99, "Al120–C125": 4.72, "Hf98–C125": 5.08}, "other_bonds_since_the_reactants": "Hf99–C125 formed"}, {"state": "saddle 2", "is": "a saddle", "energy_eV": -0.26, "lengths_Å": {"H130–C125": 2.87, "Al120–O129": 3.09, "O129–H130": 0.98, "Al120–C125": 4.81, "Hf98–C125": 5.14}, "angles_deg": {"O129–H130–C125": 110, "Al120–C125–H130": 44, "Hf98–C125–H130": 82, "H130–O129–Al120": 99, "C125–Al120–O129": 44}, "bonded_neighbours_Å": {"Hf98": "O107 1.97, O86 2.05, O92 2.06, O113 2.13, O103 2.17, O83 2.23", "Al120": "O103 1.78, O108 1.80, O112 1.82, C121 1.93", "C125": "H126 1.10, H127 1.10, H128 1.10, Hf99 2.32", "O129": "H131 0.96, H130 0.98", "H130": "O129 0.98"}, "bader_charges_e": {"Hf98": 2.61, "Al120": 2.41, "C125": -0.37, "O129": -1.33, "H130": 0.67}, "gap_eV": {"r²SCAN+rVV10": 3.46, "HSE06-D3(BJ)": 4.43}, "dipole_e_Å": 0.07, "other_bonds_since_the_reactants": "Hf99–C125 formed"}, {"state": "intermediate 3", "is": "a minimum", "energy_eV": -0.41, "lengths_Å": {"H130–C125": 2.88, "Al120–O129": 2.1, "O129–H130": 0.99, "Al120–C125": 4.73, "Hf98–C125": 5.16}, "other_bonds_since_the_reactants": "Hf99–C125 formed, and Hf93–O112 parted"}, {"state": "intermediate 4", "is": "a minimum", "energy_eV": -0.39, "lengths_Å": {"H130–C125": 2.35, "Al120–O129": 2.07, "O129–H130": 0.98, "Al120–C125": 4.49, "Hf98–C125": 4.92}, "other_bonds_since_the_reactants": "Hf99–C125 formed, and Hf93–O112 parted"}, {"state": "saddle 3", "is": "a saddle", "energy_eV": -0.01, "lengths_Å": {"H130–C125": 1.56, "Al120–O129": 1.93, "O129–H130": 1.17, "Al120–C125": 4.02, "Hf98–C125": 4.68}, "angles_deg": {"O129–H130–C125": 173, "Al120–C125–H130": 28, "Hf98–C125–H130": 66, "H130–O129–Al120": 122, "C125–Al120–O129": 37}, "imaginary_wavenumber_per_cm": 944, "bonded_neighbours_Å": {"Hf98": "O107 1.98, O92 2.05, O86 2.07, O113 2.13, O103 2.14, O83 2.22", "Al120": "O103 1.80, O112 1.89, O108 1.92, O129 1.93, C121 2.00", "C125": "H127 1.08, H126 1.08, H128 1.08, Hf99 2.59", "O129": "H131 0.96, H130 1.17, Al120 1.93", "H130": "O129 1.17"}, "bader_charges_e": {"Hf98": 2.62, "Al120": 2.45, "C125": -0.44, "O129": -1.37, "H130": 0.51}, "gap_eV": {"r²SCAN+rVV10": 3.19, "HSE06-D3(BJ)": 4.07}, "dipole_e_Å": 0.25, "other_bonds_since_the_reactants": "Hf99–C125 formed"}, {"state": "the path's end", "is": "a minimum", "energy_eV": -1.87, "lengths_Å": {"H130–C125": 1.09, "Al120–O129": 1.74, "O129–H130": 3.12, "Al120–C125": 4.3, "Hf98–C125": 5.09}, "bonded_neighbours_Å": {"Hf98": "O107 2.00, O92 2.07, O86 2.11, O103 2.13, O113 2.14, O83 2.30, C121 2.77", "Al120": "O129 1.74, O103 1.82, O108 1.85, O112 2.08, C121 2.06", "C125": "H130 1.09, H128 1.09, H126 1.09, H127 1.09", "O129": "H131 0.96, Al120 1.74", "H130": "C125 1.09"}, "bader_charges_e": {"Hf98": 2.64, "Al120": 2.46, "C125": 0.11, "O129": -1.45, "H130": -0.02}, "gap_eV": {"r²SCAN+rVV10": 4.16, "HSE06-D3(BJ)": 5.16}, "dipole_e_Å": 0.01, "other_bonds_since_the_reactants": "Hf98–C121 formed"}, {"state": "the surface after the step", "is": "a minimum", "lengths_Å": {"Al120–O129": 1.74}, "stiff_vibrations_per_cm": [1440, 1459, 2987, 3053, 3098, 3774, 3879], "bonded_neighbours_Å": {"Hf98": "O107 2.00, O92 2.07, O86 2.11, O103 2.12, O113 2.14, O83 2.30, C121 2.74", "Al120": "O129 1.74, O103 1.82, O108 1.85, O112 2.08, C121 2.06", "O129": "H131 0.96, Al120 1.74"}, "bader_charges_e": {"Hf98": 2.63, "Al120": 2.46, "O129": -1.45}, "gap_eV": {"r²SCAN+rVV10": 4.15, "HSE06-D3(BJ)": 5.16}, "band_edges_from_the_vacuum_eV": {"r²SCAN+rVV10": {"highest_filled": -6.56, "lowest_empty": -2.4}, "HSE06-D3(BJ)": {"highest_filled": -7.19, "lowest_empty": -2.03}}, "dipole_e_Å": -0.05, "other_bonds_since_the_reactants": "Hf98–C121 formed"}, {"state": "the leaving gas", "is": "a molecule of CH₄", "lengths_Å": {"H130–C125": 1.09}, "bonded_neighbours_Å": {"C125": "H127 1.09, H128 1.09, H126 1.09, H130 1.09", "H130": "C125 1.09"}, "bader_charges_e": {"C125": 0.06, "H130": -0.03}, "homo_lumo_gap_eV": {"r²SCAN+rVV10": 9.67, "HSE06-D3(BJ)": 10.15}}]}, "structures": {"about": "Positions in Å of the reacting groups and the atoms that hold them, with the vacuum along +z. The slab is periodic in its plane, so two bonded atoms may be printed a cell apart. The minima and saddles are r²SCAN+rVV10's.", "the path's start": "O83 2.71 1.30 14.18; O86 3.18 -1.22 14.46; O92 5.05 1.64 15.13; Hf95 6.76 2.71 15.44; Hf98 3.79 0.21 15.89; Hf99 3.74 -4.94 15.88; O103 5.55 -0.93 16.32; O107 2.26 1.23 16.67; O108 7.45 1.18 16.75; O112 7.97 -1.27 16.98; O113 2.90 -1.39 17.01; Al120 6.36 -0.02 17.66; C121 6.69 -0.80 19.45; C125 4.86 -9.05 18.15; H126 3.95 -9.37 18.66; H127 5.51 -8.66 18.96; H128 4.65 -8.16 17.55; O129 4.87 -4.05 17.78; H130 5.86 -3.96 17.66; H131 4.68 -4.24 18.70", "saddle 1": "O83 2.72 1.28 14.16; O86 3.16 -1.24 14.40; O92 5.05 1.63 15.14; Hf95 6.69 2.69 15.67; Hf98 3.79 0.16 15.78; Hf99 3.76 -4.92 15.82; O103 5.63 -0.80 16.41; O107 2.43 1.25 16.69; O108 7.72 1.11 16.79; O112 8.05 -1.33 17.06; O113 2.98 -1.43 16.96; Al120 6.74 -0.13 17.63; C121 6.36 -0.33 19.52; C125 5.66 -7.89 17.83; H126 4.81 -8.57 18.04; H127 6.37 -8.08 18.64; H128 5.27 -6.88 18.05; O129 4.77 -4.11 17.83; H130 5.75 -4.08 17.81; H131 4.50 -4.57 18.64", "saddle 2": "O83 2.72 1.27 14.17; O86 3.16 -1.24 14.40; O92 5.05 1.66 15.24; Hf95 6.77 2.75 15.44; Hf98 3.76 0.15 15.79; Hf99 3.76 -4.91 16.01; O103 5.59 -0.85 16.42; O107 2.33 1.17 16.67; O108 7.49 1.23 16.73; O112 8.06 -1.11 17.21; O113 2.94 -1.45 16.93; Al120 6.63 -0.07 17.64; C121 5.86 0.46 19.33; C125 4.52 -4.37 18.13; H126 3.68 -4.53 18.82; H127 5.38 -4.90 18.56; H128 4.77 -3.30 18.23; O129 7.18 -2.66 19.22; H130 7.16 -3.30 18.48; H131 6.55 -3.00 19.86", "saddle 3": "O83 2.71 1.28 14.17; O86 3.17 -1.24 14.41; O92 5.03 1.69 15.21; Hf95 6.76 2.74 15.48; Hf98 3.76 0.19 15.79; Hf99 3.75 -4.91 15.99; O103 5.55 -0.87 16.26; O107 2.37 1.27 16.70; O108 7.45 1.20 16.75; O112 7.96 -1.11 17.21; O113 2.89 -1.39 16.93; Al120 6.41 -0.13 17.66; C121 5.24 1.18 18.60; C125 4.76 -3.77 18.08; H126 5.73 -4.24 18.23; H127 4.64 -3.04 17.29; H128 3.95 -3.95 18.77; O129 6.04 -1.52 18.95; H130 5.47 -2.50 18.65; H131 5.58 -1.20 19.73", "the path's end": "O83 2.72 1.29 14.18; O86 3.19 -1.22 14.47; O92 5.02 1.72 15.19; Hf95 6.74 2.78 15.49; Hf98 3.79 0.21 15.90; Hf99 3.73 -4.98 15.79; O103 5.55 -0.92 16.31; O107 2.25 1.23 16.67; O108 7.44 1.22 16.76; O112 7.93 -1.24 17.01; O113 2.87 -1.36 17.03; Al120 6.38 -0.01 17.65; C121 4.87 1.27 18.21; C125 4.73 -3.77 18.93; H126 4.58 -4.84 18.82; H127 4.97 -3.31 17.97; H128 3.81 -3.33 19.33; O129 6.79 -0.73 19.18; H130 5.56 -3.57 19.60; H131 6.28 -0.49 19.96"}, "notes_on_the_results": {"doubts": ["In the adsorbed complex, from which the barrier counts, the gas is bonded to Hf99 and not to the reacting site. It binds there by 1.14 eV in r²SCAN+rVV10, so much of that value may be its release, and not the reaction's own barrier."]}, "run_times": ["search for the lowest product with the learned potential PET-MAD and D3(BJ), 2 runs (131 to 133 atoms): 360 to 555 s each on 16 vCPUs (AMD EPYC, Intel Xeon).", "first guesses at the step's saddles with the learned potential PET-MAD and D3(BJ), 2 runs (131 to 133 atoms): 552 to 628 s each on 16 vCPUs (AMD EPYC, Intel Xeon).", "relaxations with a learned potential, and not DFT, 3 runs (126 to 131 atoms): 51 to 62 s each on one shared H100.", "checks of the proposed structures with the learned potential PET-MAD and D3(BJ), 3 runs (131 to 133 atoms): 53 to 605 s each on 8 vCPUs (AMD EPYC, Intel Xeon).", "r²SCAN+rVV10 relaxation in VASP, with the learned potential PET-MAD choosing the steps, 16 runs (120 to 131 atoms): 396 to 1,841 s each on 32 vCPUs (AMD EPYC, Intel Xeon).", "r²SCAN+rVV10 single point in VASP, after a rough start in RPBE, 25 runs (120 to 131 atoms): 296 to 884 s each on 32 vCPUs (AMD EPYC, Intel Xeon).", "r²SCAN+rVV10 relaxation of a molecule in VASP, with the learned potential PET-MAD choosing the steps, 4 runs (3 to 13 atoms): 90 to 1,055 s each on 8 vCPUs (AMD EPYC, Intel Xeon).", "r²SCAN+rVV10 single point of a molecule in VASP, after a rough start in RPBE, 4 runs (3 to 13 atoms): 82 to 161 s each on 8 vCPUs (AMD EPYC, Intel Xeon).", "search for the step's paths with the learned potential PET-MAD and D3(BJ) (131 atoms): 4,971 s on 16 vCPUs (Intel Xeon).", "searches for saddles and their ends with a learned potential, and not DFT, 3 runs (131 atoms): 34 to 558 s each on one shared H100.", "turning groups about their bonds, with no energies: 3 s on 4 vCPUs (AMD EPYC).", "r²SCAN+rVV10 search for saddles and their ends in VASP, with the learned potential PET-MAD choosing the steps (131 atoms): 13,033 s on 32 vCPUs (Intel Xeon).", "rev-vdW-DF2 single point in VASP, after a rough start in RPBE, 8 runs (126 to 131 atoms): 169 to 377 s each on 16 vCPUs (AMD EPYC, Intel Xeon).", "RPBE single point in VASP, after a rough start in RPBE, 8 runs (126 to 131 atoms): 147 to 346 s each on 16 vCPUs (AMD EPYC, Intel Xeon).", "HSE06-D3(BJ) single point in VASP, after a rough start in RPBE, 8 runs (126 to 131 atoms): 776 to 1,363 s each on 32 vCPUs (AMD EPYC, Intel Xeon).", "rev-vdW-DF2 single point of a molecule in VASP, after a rough start in RPBE, 2 runs (3 to 5 atoms): 31 to 33 s each on 8 vCPUs (AMD EPYC).", "RPBE single point of a molecule in VASP, after a rough start in RPBE, 2 runs (3 to 5 atoms): 17 to 20 s each on 8 vCPUs (AMD EPYC, Intel Xeon).", "HSE06-D3(BJ) single point of a molecule in VASP, after a rough start in RPBE, 2 runs (3 to 5 atoms): 25 to 26 s each on 8 vCPUs (AMD EPYC).", "r²SCAN+rVV10 force constants by finite differences in VASP, 7 runs (126 to 131 atoms): 5,024 to 10,576 s each on 32 vCPUs (AMD EPYC, Intel Xeon).", "r²SCAN+rVV10 force constants by finite differences in VASP, 2 runs (3 to 5 atoms): 363 to 621 s each on 8 vCPUs (AMD EPYC)."]}